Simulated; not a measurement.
{"material": "amorphous Ta₅₄Hf₂₅Ti₆Te₁₅ oxide", "family": "optical oxide films and glasses", "design": {"base": "Ta", "second": "Ti", "second_percent": 6, "third": "Hf", "third_percent": 25, "fourth": "Te", "fourth_percent": 15}, "nominal_atomic_percent": {"Hf": 7.65, "O": 69.42, "Ta": 16.51, "Te": 4.59, "Ti": 1.83}, "method": "One cell of this glass, which learned potentials quenched from the melt and DFT then relaxed. One cell's values scatter about the glass's. Springs kept the hot anions from pairing. So fast a quench leaves more disorder than a real glass has, and the composition may really crystallise or unmix. VASP then calculated the cells in r²SCAN+rVV10 at one k-point, without spin. A cell counts as relaxed if no force is over 0.15 eV/Å. A learned potential proposes how the ions follow a strain or a field, and directions in which it slides are pinned. That can leave one cell's modulus a fifth too high. The moduli are Voigt's averages, an upper bound. Neighbours are counted within 1.32 times the cation's usual distance to its three nearest anions, and their means are over the cations. The mean bond length averages each kind of bond's median. The formation energy is from the elements' crystals and molecules, whose runs had their own cutoff and k-meshes, with no correction. The electrons' responses are plain r²SCAN's. The spectrum is of independent electrons on a finer mesh, with the empty bands raised by HSE06's shift. Tauc's line is fitted where α is 30,000 to 200,000 per cm, and no gap is given where it ends well below the cells' lowest transitions. The index is at 633 nm, from ε∞ in a finite field, with that spectrum's dispersion.", "check_against_measurements": {"summary": "Against measurements on dense films and bulk glasses of oxides and oxynitrides, this method's mean error, and its root-mean-square error in a change, were: density 1% low and 5% (45 cases); Young's modulus 18% low and 21% (29 cases); index 1% high and 3% (34 cases); dielectric constant κ 3% low and 37% (76 cases); Tauc gap 13% low and 23% (31 cases, and 1 with no value). Over amorphous materials of all sorts, they were 1% high and 2% for 50 bond lengths, and 1% high and 13% for 53 coordination numbers. No formation energy or thermal conductivity was compared.", "properties": {"density": {"bar": "met", "least_change_taken_as_resolved": "12%"}, "Young's modulus": {"bar": "missed, with an error in a change of 21% (23% among films), against a bar of 11% and 64% for predicting no change", "least_change_taken_as_resolved": "26%"}, "refractive index": {"bar": "missed, with an error in a change of 4.1% among films, against a bar of 3.5% and 19% for predicting no change", "least_change_taken_as_resolved": "7%"}, "dielectric constant κ": {"bar": "missed, with an error in a change of 37% (45% among films), against a bar of 15% and 90% for predicting no change", "least_change_taken_as_resolved": "57%"}, "Tauc gap": {"bar": "missed, with an error in a change of 23%, against a bar of 9% and 39% for predicting no change", "least_change_taken_as_resolved": "26%"}, "mean bond length": {"bar": "missed, with an error in a change of 2.7% among films, against a bar of 2% and 22% for predicting no change", "least_change_taken_as_resolved": "4%"}, "mean coordination number": {"bar": "missed, with an error in a change of 13% (15% among films), against a bar of 10% and 69% for predicting no change", "least_change_taken_as_resolved": "17%"}}}, "atoms_in_the_cell": {"Hf": 8, "O": 71, "Ta": 18, "Te": 4, "Ti": 1}, "density_g_per_cm3": 7.752, "youngs_modulus_gpa": 87.788, "mean_coordination": 5.581, "mean_bond_length_angstrom": 2.011, "formation_energy_ev_per_atom": -2.958, "bulk_modulus_gpa": 63.264, "shear_modulus_gpa": 34.597, "failures": [], "structure_from_the_learned_potential": {"cubic_cell_side_angstrom": 11.144, "positions_angstrom": {"Hf": [[6.674, 9.409, 3.978], [1.761, 0.24, 2.743], [10.139, 9.471, 5.048], [5.537, 3.444, 10.227], [2.934, 8.538, 4.817], [0.963, 7.814, 7.308], [3.783, 8.77, 8.661], [9.686, 10.675, 1.937]], "O": [[6.533, 7.448, 4.393], [0.678, 4.569, 4.47], [6.985, 7.791, 11.056], [4.383, 3.473, 0.848], [3.968, 6.757, 4.59], [10.761, 7.752, 9.288], [7.312, 3.945, 0.248], [4.683, 9.779, 4.904], [9.231, 1.365, 7.556], [0.416, 11.04, 9.848], [5.511, 9.143, 2.224], [3.54, 6.667, 9.007], [8.479, 6.083, 9.275], [11.132, 10.34, 3.305], [5.724, 5.467, 10.281], [3.767, 1.356, 3.273], [8.028, 9.901, 5.722], [2.763, 9.493, 2.97], [5.458, 4.732, 3.418], [0.967, 8.752, 5.492], [7.934, 3.437, 3.226], [5.121, 5.835, 6.767], [0.893, 2.258, 6.55], [3.286, 7.343, 1.39], [0.217, 0.639, 1.221], [4.35, 3.815, 8.646], [8.468, 1.014, 2.571], [3.426, 1.343, 6.423], [7.456, 0.142, 8.755], [6.244, 0.208, 3.798], [1.359, 2.108, 3.154], [1.3, 8.925, 0.716], [10.295, 2.573, 4.102], [0.737, 5.331, 1.965], [2.076, 6.236, 6.453], [10.598, 7.705, 2.079], [10.239, 8.906, 7.068], [7.467, 5.035, 5.312], [6.204, 2.226, 2.089], [3.113, 8.576, 6.834], [3.647, 10.814, 8.623], [9.917, 3.237, 1.549], [10.281, 2.441, 9.81], [7.21, 2.976, 9.038], [2.972, 4.265, 3.159], [5.819, 8.852, 8.666], [9.58, 5.327, 3.634], [10.86, 0.208, 5.743], [1.883, 4.791, 8.734], [1.298, 6.521, 10.915], [9.759, 9.632, 0.23], [8.338, 1.269, 0.037], [8.302, 1.462, 5.419], [3.302, 4.134, 5.831], [1.735, 8.838, 8.979], [1.135, 3.107, 0.815], [8.133, 6.918, 6.692], [3.021, 11.09, 1.035], [9.707, 3.975, 6.365], [5.971, 0.527, 6.398], [8.379, 8.949, 9.034], [2.313, 1.71, 10.007], [2.344, 11.005, 4.845], [5.456, 2.463, 4.666], [1.76, 7.056, 3.631], [8.763, 5.913, 1.057], [5.184, 1.37, 10.376], [9.693, 7.5, 4.696], [8.6, 9.529, 3.244], [4.207, 9.509, 10.704], [10.556, 6.369, 7.06]], "Ta": [[0.573, 1.765, 10.818], [4.473, 0.622, 5.011], [2.341, 5.346, 4.601], [8.497, 1.722, 9.302], [3.85, 9.118, 1.431], [9.263, 5.702, 5.625], [9.2, 7.524, 8.097], [3.65, 0.408, 10.314], [7.459, 5.979, 10.787], [0.232, 9.263, 10.361], [5.782, 5.846, 4.927], [1.251, 7.076, 1.748], [4.533, 3.157, 2.67], [7.15, 1.918, 3.972], [8.147, 2.696, 1.431], [10.189, 2.215, 5.892], [0.285, 3.563, 2.732], [3.534, 5.03, 7.451]], "Te": [[2.679, 5.443, 10.311], [6.904, 9.51, 10.037], [1.623, 0.486, 6.583], [8.987, 6.9, 2.726]], "Ti": [[7.641, 0.193, 6.797]]}}, "structure_relaxed_by_dft": {"cubic_cell_side_angstrom": 11.097, "positions_angstrom": {"Hf": [[6.616, 9.369, 3.974], [1.728, 0.205, 2.712], [10.083, 9.444, 5.017], [5.546, 3.375, 10.161], [2.882, 8.542, 4.781], [0.944, 7.778, 7.282], [3.808, 8.731, 8.584], [9.612, 10.652, 1.889]], "O": [[6.485, 7.391, 4.372], [0.652, 4.584, 4.51], [6.946, 7.758, 11.007], [4.339, 3.407, 0.806], [3.922, 6.763, 4.558], [10.759, 7.677, 9.194], [7.342, 3.852, 0.164], [4.662, 9.734, 4.882], [9.235, 1.326, 7.556], [0.406, 11.018, 9.809], [5.48, 9.125, 2.205], [3.547, 6.652, 9.001], [8.41, 6.057, 9.225], [11.056, 10.276, 3.266], [5.656, 5.402, 10.342], [3.748, 1.318, 3.23], [7.965, 9.866, 5.71], [2.738, 9.451, 2.928], [5.36, 4.724, 3.383], [0.931, 8.703, 5.452], [7.897, 3.478, 3.187], [5.104, 5.972, 6.82], [0.895, 2.287, 6.527], [3.261, 7.287, 1.382], [0.212, 0.636, 1.221], [4.384, 3.795, 8.585], [8.429, 1.043, 2.603], [3.39, 1.402, 6.364], [7.473, 0.106, 8.755], [6.221, 0.231, 3.809], [1.335, 2.017, 3.275], [1.297, 8.889, 0.692], [10.226, 2.612, 4.092], [0.688, 5.306, 1.963], [2.05, 6.153, 6.434], [10.512, 7.676, 2.042], [10.189, 8.887, 7.04], [7.371, 4.961, 5.317], [6.182, 2.23, 2.09], [3.068, 8.498, 6.788], [3.639, 10.767, 8.528], [9.945, 3.222, 1.556], [10.279, 2.499, 9.784], [7.193, 2.899, 8.943], [2.832, 4.176, 3.111], [5.84, 8.853, 8.622], [9.5, 5.334, 3.625], [10.838, 0.232, 5.7], [1.937, 4.773, 8.732], [1.288, 6.468, 10.87], [9.712, 9.56, 0.212], [8.416, 1.188, 0.079], [8.259, 1.472, 5.426], [3.51, 4.234, 5.717], [1.751, 8.816, 8.939], [1.232, 3.051, 0.885], [8.078, 6.898, 6.632], [2.995, 11.035, 0.991], [9.611, 3.947, 6.398], [5.926, 0.54, 6.398], [8.391, 8.892, 9.05], [2.326, 1.73, 9.93], [2.355, 10.915, 4.849], [5.4, 2.47, 4.641], [1.723, 7.035, 3.611], [8.69, 5.848, 1.085], [5.211, 1.313, 10.332], [9.606, 7.49, 4.647], [8.525, 9.513, 3.202], [4.174, 9.454, 10.614], [10.492, 6.333, 6.99]], "Ta": [[0.607, 1.779, 10.784], [4.445, 0.624, 4.971], [2.342, 5.349, 4.565], [8.52, 1.706, 9.295], [3.825, 9.069, 1.391], [9.19, 5.649, 5.585], [9.144, 7.474, 8.049], [3.641, 0.396, 10.235], [7.411, 5.94, 10.76], [0.229, 9.218, 10.279], [5.696, 5.811, 4.943], [1.215, 7.045, 1.725], [4.49, 3.132, 2.637], [7.117, 1.964, 3.969], [8.174, 2.692, 1.437], [10.141, 2.21, 5.883], [0.359, 3.529, 2.779], [3.551, 5.04, 7.429]], "Te": [[2.716, 5.429, 10.309], [6.916, 9.491, 10.012], [1.634, 0.521, 6.57], [8.906, 6.904, 2.715]], "Ti": [[7.592, 0.196, 6.794]]}}, "run_times": ["melt and quench on the learned potential PET-MAD-S 1.6 (with VASP's single points, to correct its pressure), 6 runs (98 to 102 atoms): 6,262 to 8,311 s each on 4 vCPUs (AMD EPYC, Intel Xeon).", "r²SCAN+rVV10 relaxation in VASP, 6 runs (98 to 102 atoms): 548 to 2,011 s each on 16 vCPUs (AMD EPYC, Intel Xeon).", "r²SCAN response to a field in VASP, 4 runs (98 atoms): 985 to 2,641 s each on 16 vCPUs (AMD EPYC, Intel Xeon).", "r²SCAN+rVV10 force constants in VASP, 4 runs (98 atoms): 777 to 1,087 s each on 16 vCPUs (AMD EPYC).", "r²SCAN+rVV10 elastic constants in VASP, 5 runs (98 to 102 atoms): 1,099 to 1,535 s each on 16 vCPUs (AMD EPYC, Intel Xeon).", "HSE06 levels in VASP, 4 runs (98 atoms): 228 to 293 s each on 16 vCPUs (AMD EPYC).", "r²SCAN optical spectrum in VASP, 4 runs (98 atoms): 692 to 1,134 s each on 16 vCPUs (AMD EPYC, Intel Xeon).", "r²SCAN response to a field in VASP (again, by damped steps, as the Born charges had missed their sum rule) (98 atoms): 4,513 s on 16 vCPUs (AMD EPYC).", "r²SCAN+rVV10 elastic constants in VASP, with no result: 1,479 s on 16 vCPUs (AMD EPYC)."]}